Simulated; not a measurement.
{"guest": "W", "face": "Al₃Sc(111)", "about": "W in place of Al, from the face inwards. That bears on whether it gathers at the face of a growing film of Al3Sc, or is buried in it. The face was cut from the crystal with a = 4.09 Å, with Al and Sc outermost.", "method": "Plane-wave PAW DFT in VASP 6.6.1, with its usual datasets at 450 eV. rev-vdW-DF2 made the structures, from the proposals of the learned potential PET-MAD. RPBE, BEEF-vdW and r²SCAN+rVV10 are single points on those, with all lengths scaled to each one's own lattice. The face is an ideal one, in a small cell with no other defect, and energies are electronic unless they say otherwise. The slab is Al54Sc18, 12.0 Å thick with its lowest 24 atoms held, in a cell of 0.87 nm² by 25.3 Å. Its k-mesh is 2×2 shifted for structures and 4×4 shifted for energies, which are extrapolated from a Gaussian smearing of 0.2 eV, and have a dipole correction. The slab's runs have no spin, and each state was tested for a magnet from one start in rev-vdW-DF2. Against rev-vdW-DF2's, lengths are +1.1% in RPBE, +0.1% in BEEF-vdW, -0.3% in r²SCAN+rVV10. The guest is counted from solid W, and the atom that it replaces from solid Al, which needn't be in equilibrium with this compound.", "search": "One Al atom was replaced in each of 3 of its planes. At each site, PET-MAD relaxed 32 starts up to 1.5 Å off the site, and DFT the lowest one or two that stayed within 2.4 Å of it and left the other atoms on theirs. Any structure in which whole planes of the film had slid was set aside, even if lower, since these values are for the unfaulted film. The guest may be lower between the atoms, on top of the face, or where a neighbour has filled the site, none of which is sought here, and nor is any barrier.", "known_errors": ["Our check against measurements, mostly quoted ones, had only lone atoms in pure metals, with no halogen and only two on a lattice site. It added the interstitials' zero-point energies. For the deepest H's energy against the enthalpy of solution in the bulk, in 14 cases (H), rev-vdW-DF2 was off by a mean 0.11 eV (24% of their mean size), and by 21% in the changes between them, which met our mark. The first figure is 42% in RPBE, 52% in BEEF-vdW and 23% in r²SCAN+rVV10. For the face's state against the deepest, beside the enthalpy of segregation, in 15 cases (C, S, Si and H), rev-vdW-DF2 was off by a mean 0.29 eV (23% of their mean size), and by 56% in the changes between them, which missed our mark. The first figure is 25% in RPBE, 25% in BEEF-vdW and 30% in r²SCAN+rVV10. Those on a lattice site were off by 0.70 eV (50%) and 0.75 eV (79%), against measurements that we had marked beforehand as weak.", "In random samples, the differences between a case's states and tops moved by a mean 0.01 eV (1% of their mean size) and at most 0.10 eV, in 174 cases, with two more k-points each way in rev-vdW-DF2. Lone atoms' formation energies then moved by a mean 0.01 eV (1% of their mean size) and at most 0.14 eV, in 171 cases. The Bader charges' grid wasn't tested.", "Our DFT code, a second code with its own datasets, differed on the energies between states and tops by a mean 0.02 eV (1% of their mean size) and at most 0.14 eV, in 122 cases, and in r²SCAN+rVV10 by a mean 0.02 eV (1% of their mean size) and at most 0.15 eV, in 122 cases. It didn't repeat the formation energies.", "On lattice sites, a larger slab moved those differences in rev-vdW-DF2 by a mean 0.11 eV (13% of their mean size) and at most 0.53 eV, in 18 cases, and the formation energies by a mean 0.09 eV (5% of their mean size) and at most 0.59 eV, in 20 cases.", "Between the atoms, a larger slab moved those differences in rev-vdW-DF2 by a mean 0.08 eV (4% of their mean size) and at most 0.37 eV, in 9 cases, and the formation energies by a mean 0.05 eV (4% of their mean size) and at most 0.20 eV, in 9 cases.", "With three times the starts, on the same potential, 1 of 119 states and 1 of 15 tops were new or over 0.05 eV lower."], "sites": [{"site_under_the_outermost_atoms_Å": 0.0, "the_guest_lies": "in the site", "formation_energy_eV": {"rev-vdW-DF2": 2.35, "RPBE": 2.21, "BEEF-vdW": 2.26, "r²SCAN+rVV10": 2.44, "range": "0.23 eV, 10% of their mean size", "signs": "agree"}, "energy_over_that_at_4.9_Å_eV": {"rev-vdW-DF2": 0.86, "RPBE": 0.79, "BEEF-vdW": 0.78, "r²SCAN+rVV10": 0.86, "range": "0.08 eV, 10% of their mean size", "signs": "agree"}, "in_rev-vdW-DF2": {"move_off_the_site_Å": 0.31, "height_over_the_clean_face's_outermost_atoms_Å": -0.29, "nearest_neighbours_Å": {"Al": [2.75, 2.75, 2.8, 2.8, 2.81, 2.81], "Sc": [2.79, 2.87, 2.87]}, "bader_charge_e": -1.68, "largest_move_of_a_film_atom_Å": 0.16, "it_and_its_neighbours_Å": "W 0.00 0.00 -0.29; Al 1.65 0.08 -2.49; Al -0.75 1.47 -2.49; Sc -0.80 -1.39 -2.58; Al 0.02 -2.79 -0.06; Al -2.43 -1.38 -0.06; Al 0.05 2.80 -0.11; Al 2.40 1.44 -0.11; Sc 2.50 -1.40 -0.20; Sc -2.46 1.47 -0.20"}}, {"site_under_the_outermost_atoms_Å": 2.5, "the_guest_lies": "in the site", "formation_energy_eV": {"rev-vdW-DF2": 1.41, "RPBE": 1.35, "BEEF-vdW": 1.39, "r²SCAN+rVV10": 1.49, "range": "0.14 eV, 10% of their mean size", "signs": "agree"}, "energy_over_that_at_4.9_Å_eV": {"rev-vdW-DF2": -0.08, "RPBE": -0.07, "BEEF-vdW": -0.09, "r²SCAN+rVV10": -0.09, "range": "0.02 eV, of values near zero", "signs": "agree"}, "in_rev-vdW-DF2": {"move_off_the_site_Å": 0.0, "height_over_the_clean_face's_outermost_atoms_Å": -2.51, "nearest_neighbours_Å": {"Al": [2.81, 2.81, 2.83, 2.83, 2.84, 2.84, 2.88, 2.88], "Sc": [2.83, 2.91, 2.91, 2.93]}, "bader_charge_e": -1.66, "largest_move_of_a_film_atom_Å": 0.14, "it_and_its_neighbours_Å": "W 0.00 0.00 -2.51; Al -0.02 -2.81 -2.51; Al -2.43 -1.42 -2.51; Al 0.01 2.83 -2.55; Al 2.45 1.42 -2.54; Sc 0.82 1.42 -0.21; Al 1.62 0.04 -4.85; Al -0.78 1.42 -4.85; Al 0.78 -1.47 -0.17; Al -1.66 -0.06 -0.17; Sc -2.52 1.45 -2.57; Sc 2.51 -1.46 -2.57; Sc -0.83 -1.44 -4.92"}}, {"site_under_the_outermost_atoms_Å": 4.9, "the_guest_lies": "in the site", "formation_energy_eV": {"rev-vdW-DF2": 1.49, "RPBE": 1.42, "BEEF-vdW": 1.47, "r²SCAN+rVV10": 1.58, "range": "0.16 eV, 11% of their mean size", "signs": "agree"}, "in_rev-vdW-DF2": {"move_off_the_site_Å": 0.01, "height_over_the_clean_face's_outermost_atoms_Å": -4.92, "nearest_neighbours_Å": {"Al": [2.8, 2.8, 2.81, 2.81, 2.82, 2.82, 2.83, 2.83], "Sc": [2.87, 2.92, 2.92, 2.92]}, "bader_charge_e": -1.75, "largest_move_of_a_film_atom_Å": 0.12, "it_and_its_neighbours_Å": "W 0.00 0.00 -4.92; Al 0.02 2.80 -4.94; Al 2.41 1.41 -4.94; Al -2.43 -1.43 -4.90; Al -0.02 -2.81 -4.90; Al 1.62 0.03 -7.22; Al -0.78 1.42 -7.22; Al -1.64 -0.04 -2.61; Al 0.79 -1.44 -2.61; Sc 0.82 1.42 -2.56; Sc -0.84 -1.45 -7.31; Sc 2.52 -1.47 -4.92; Sc -2.53 1.45 -4.92"}}], "run_times": ["rev-vdW-DF2 single points on a crystal at several volumes in VASP, 3 runs (1 to 4 atoms): 364 to 403 s each on 16 vCPUs (AMD EPYC).", "RPBE single points on a crystal at several volumes in VASP, 3 runs (1 to 4 atoms): 19 to 30 s each on 16 vCPUs (AMD EPYC).", "BEEF-vdW single points on a crystal at several volumes in VASP, 3 runs (1 to 4 atoms): 228 to 408 s each on 16 vCPUs (AMD EPYC, Intel Xeon).", "r²SCAN+rVV10 single points on a crystal at several volumes in VASP, 3 runs (1 to 4 atoms): 94 to 170 s each on 16 vCPUs (AMD EPYC).", "a search with the learned potential PET-MAD, 4 runs (72 atoms): 64 to 76 s each on 16 vCPUs (AMD EPYC).", "rev-vdW-DF2 relaxation of a slab in VASP, with the learned potential PET-MAD choosing the steps, 5 runs (72 atoms): 366 to 770 s each on 16 vCPUs (AMD EPYC).", "rev-vdW-DF2 single point on a slab in VASP, with Bader's charges by critic2, 4 runs (72 atoms): 497 to 559 s each on 16 vCPUs (AMD EPYC).", "RPBE, BEEF-vdW and r²SCAN+rVV10 single points on a slab in VASP, 4 runs (72 atoms): 2,600 to 3,113 s each on 16 vCPUs (AMD EPYC, Intel Xeon).", "rev-vdW-DF2 test for spin in VASP, 4 runs (72 atoms): 769 to 2,037 s each on 16 vCPUs (AMD EPYC)."]}